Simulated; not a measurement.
{"formula": "ThRh3", "space_group": "Pm-3m", "property": "magnetic order and moments", "units": {"net spin moment": "μB per formula unit"}, "notes": ["The measured volume is a single paper's, mostly at room temperature, and other papers' can differ from it by 1 or 2%.", "A ground state's magnetic order is among collinear orders.", "A ground state's net spin moment is of the spins alone.", "A hybrid's magnetic order is among a few collinear orders from r²SCAN's search.", "The starting structure is a measured one from the Crystallography Open Database, with 4 atoms in the primitive cell.", "Each ground state has the lowest of a few collinear magnetic orders, which needn't be the real crystal's.", "A method without structure_from relaxed the crystal itself. Its time sums all of its runs on this crystal, with any search of magnetic orders. A method with structure_from starts from that ground state, whose runs its time leaves out, and so does one with relaxed_again_from, which then relaxes the crystal by its own method. Runs on elements and free atoms, which many crystals share, are mostly left out too. Machines differ, so like runs' times can differ severalfold. K-points are counted before symmetry."], "calculated": {"the local density approximation": [{"method": "LDA", "program": "our DFT code", "values": {"magnetic order": "none", "net spin moment": 0.0}, "volume_above_measured_percent": -7.5, "vCPU_hours": 0.047, "longest_run": "Our DFT code, LDA relaxation (4 atoms, 3,456 k-points, 4 steps): 14 s on 4 vCPUs (AMD EPYC)"}], "GGAs": [{"method": "AM05", "program": "VASP 6.6.1", "values": {"magnetic order": "none", "net spin moment": 0.0}, "volume_above_measured_percent": -5.9}, {"method": "BLYP", "program": "our DFT code", "values": {"magnetic order": "none", "net spin moment": 0.0}, "volume_above_measured_percent": 4.8, "vCPU_hours": 0.11, "longest_run": "Our DFT code, BLYP relaxation (4 atoms, 2,916 k-points, 5 steps): 18 s on 4 vCPUs (AMD EPYC)"}, {"method": "PBE", "program": "VASP 6.6.1", "values": {"magnetic order": "none", "net spin moment": 0.0}, "volume_above_measured_percent": -1.2}, {"method": "PBE", "program": "our DFT code", "values": {"magnetic order": "none", "net spin moment": 0.0}, "volume_above_measured_percent": -1.4, "vCPU_hours": 0.052, "longest_run": "Our DFT code, PBE relaxation (4 atoms, 3,456 k-points, 4 steps): 18 s on 4 vCPUs (AMD EPYC)"}, {"method": "PBEsol", "program": "our DFT code", "values": {"magnetic order": "none", "net spin moment": 0.0}, "volume_above_measured_percent": -5.6, "vCPU_hours": 0.048, "longest_run": "Our DFT code, PBEsol relaxation (4 atoms, 3,456 k-points, 4 steps): 13 s on 4 vCPUs (AMD EPYC)"}, {"method": "PBEsol", "program": "VASP 6.6.1", "values": {"magnetic order": "none", "net spin moment": 0.0}, "volume_above_measured_percent": -5.4}, {"method": "revPBE", "program": "our DFT code", "values": {"magnetic order": "none", "net spin moment": 0.0}, "volume_above_measured_percent": 0.0, "vCPU_hours": 0.053, "longest_run": "Our DFT code, revPBE relaxation (4 atoms, 3,456 k-points, 4 steps): 16 s on 4 vCPUs (AMD EPYC)"}, {"method": "RPBE", "program": "our DFT code", "values": {"magnetic order": "none", "net spin moment": 0.0}, "volume_above_measured_percent": 0.6, "vCPU_hours": 0.051, "longest_run": "Our DFT code, RPBE relaxation (4 atoms, 3,456 k-points, 4 steps): 17 s on 4 vCPUs (AMD EPYC)"}], "GGAs with dispersion forces": [{"method": "BEEF-vdW", "program": "VASP 6.6.1", "values": {"magnetic order": "none", "net spin moment": 0.0}, "volume_above_measured_percent": 0.5}, {"method": "optB86b-vdW", "program": "VASP 6.6.1", "values": {"magnetic order": "none", "net spin moment": 0.0}, "volume_above_measured_percent": -3.1}, {"method": "optB88-vdW", "program": "VASP 6.6.1", "values": {"magnetic order": "none", "net spin moment": 0.0}, "volume_above_measured_percent": -0.8}, {"method": "rev-vdW-DF2", "program": "VASP 6.6.1", "values": {"magnetic order": "none", "net spin moment": 0.0}, "volume_above_measured_percent": -2.8}, {"method": "rVV10", "program": "VASP 6.6.1", "values": {"magnetic order": "none", "net spin moment": 0.0}, "volume_above_measured_percent": 2.4}, {"method": "vdW-DF-cx", "program": "VASP 6.6.1", "values": {"magnetic order": "none", "net spin moment": 0.0}, "volume_above_measured_percent": -4.6}, {"method": "vdW-DF2", "program": "VASP 6.6.1", "values": {"magnetic order": "none", "net spin moment": 0.0}, "volume_above_measured_percent": 9.2}, {"method": "vdW-DF3-opt2", "program": "VASP 6.6.1", "values": {"magnetic order": "none", "net spin moment": 0.0}, "volume_above_measured_percent": -3.2}], "meta-GGAs": [{"method": "LAK", "program": "VASP 6.6.1", "values": {"magnetic order": "none", "net spin moment": 0.0}, "volume_above_measured_percent": 2.4}, {"method": "MS2", "program": "VASP 6.6.1", "values": {"magnetic order": "none", "net spin moment": 0.0}, "volume_above_measured_percent": -5.4}, {"method": "OFR2", "program": "VASP 6.6.1", "values": {"magnetic order": "none", "net spin moment": 0.0}, "volume_above_measured_percent": -4.7}, {"method": "revTPSS", "program": "VASP 6.6.1", "values": {"magnetic order": "none", "net spin moment": 0.0}, "volume_above_measured_percent": -5.0}, {"method": "r²SCAN", "program": "our DFT code", "values": {"magnetic order": "none", "net spin moment": 0.0}, "volume_above_measured_percent": -3.1, "vCPU_hours": 0.17, "longest_run": "Our DFT code, r²SCAN single point (8 atoms, 216 k-points, spin-polarised, light settings): 34 s on 4 vCPUs (Intel Xeon)"}, {"method": "r²SCAN", "program": "VASP 6.6.1", "values": {"magnetic order": "none", "net spin moment": 0.0}, "volume_above_measured_percent": -2.9}, {"method": "r²SCAN+D4", "program": "our DFT code", "values": {"magnetic order": "none", "net spin moment": 0.0}, "volume_above_measured_percent": -4.1, "vCPU_hours": 0.071, "longest_run": "Our DFT code, r²SCAN+D4 relaxation (4 atoms, 3,456 k-points, 4 steps): 17 s on 4 vCPUs (AMD EPYC)"}, {"method": "r²SCAN+rVV10", "program": "our DFT code", "values": {"magnetic order": "none", "net spin moment": 0.0}, "volume_above_measured_percent": -4.3, "vCPU_hours": 0.14, "longest_run": "Our DFT code, r²SCAN+rVV10 relaxation (4 atoms, 3,456 k-points, 4 steps): 18 s on 16 vCPUs (Intel Xeon)"}, {"method": "r²SCAN-L", "program": "VASP 6.6.1", "values": {"magnetic order": "none", "net spin moment": 0.0}, "volume_above_measured_percent": -0.9}, {"method": "SCAN", "program": "VASP 6.6.1", "values": {"magnetic order": "none", "net spin moment": 0.0}, "volume_above_measured_percent": -4.5}], "hybrid functionals": [{"method": "B3LYP", "program": "our DFT code", "values": {"magnetic order": "none", "net spin moment": 0.0}, "volume_above_measured_percent": 1.2, "vCPU_hours": 3.9, "longest_run": "Our DFT code, B3LYP single point (4 atoms, 500 k-points, spin-polarised): 8.8 min on 16 vCPUs (Intel Xeon)"}, {"method": "HSE06", "program": "our DFT code", "values": {"magnetic order": "none", "net spin moment": 0.0}, "volume_above_measured_percent": -4.3, "vCPU_hours": 2.5, "longest_run": "Our DFT code, HSE06 relaxation (4 atoms, 500 k-points, 5 steps): 2.9 min on 16 vCPUs (Intel Xeon)"}, {"method": "HSE06", "program": "VASP 6.6.1", "qualified_as": {"magnetic order": "with moments that are too faint to trust"}, "values": {"magnetic order": "ferromagnetic", "net spin moment": 0.27}, "volume_above_measured_percent": -4.8}, {"method": "HSE06+D3", "program": "our DFT code", "values": {"magnetic order": "none", "net spin moment": 0.0}, "volume_above_measured_percent": -8.4, "vCPU_hours": 2.2, "longest_run": "Our DFT code, HSE06+D3 relaxation (4 atoms, 500 k-points, 6 steps): 3.1 min on 16 vCPUs (Intel Xeon)"}, {"method": "HSEsol", "program": "our DFT code", "values": {"magnetic order": "none", "net spin moment": 0.0}, "volume_above_measured_percent": -6.7, "vCPU_hours": 2.5, "longest_run": "Our DFT code, HSEsol relaxation (4 atoms, 500 k-points, 6 steps): 2.9 min on 16 vCPUs (Intel Xeon)"}, {"method": "PBE0", "program": "our DFT code", "values": {"magnetic order": "none", "net spin moment": 0.0}, "volume_above_measured_percent": -4.2, "vCPU_hours": 3.1, "longest_run": "Our DFT code, PBE0 single point (4 atoms, 500 k-points, spin-polarised): 5.0 min on 16 vCPUs (Intel Xeon)"}, {"method": "r²SCAN0", "program": "our DFT code", "values": {"magnetic order": "none", "net spin moment": 0.0}, "volume_above_measured_percent": -4.9, "vCPU_hours": 3.5, "longest_run": "Our DFT code, r²SCAN0 relaxation (4 atoms, 500 k-points, 5 steps): 5.2 min on 16 vCPUs (Intel Xeon)"}, {"method": "r²SCANh", "program": "our DFT code", "values": {"magnetic order": "none", "net spin moment": 0.0}, "volume_above_measured_percent": -3.8, "vCPU_hours": 2.8, "longest_run": "Our DFT code, r²SCANh relaxation (4 atoms, 500 k-points, 4 steps): 4.5 min on 16 vCPUs (Intel Xeon)"}]}, "without_a_value": [{"methods": ["revPBE+D3 in our DFT code"]}, {"methods": ["r²SCAN+D3 in our DFT code"]}, {"methods": ["r²SCAN in ABINIT"], "why": "Our set-up doesn't run it."}, {"methods": ["PBE+D3 in our DFT code"]}]}